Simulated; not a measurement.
{"formula": "CuGaCr4Te8", "space_group": "F-43m", "property": "magnetic moments under pressure", "method": {"name": "r²SCAN+rVV10, from cells of slightly less and more volume with the shape and atoms relaxed, at 0 K", "program": "dft", "known_error": "In our tests of r²SCAN on three strongly magnetic metals, the net moment's fall with pressure was within 12% of the measured one in two of them, but three times too small in YFe₂, and in 29 crystals whose d ln m/d ln V was 1 or more, another meta-GGA found no magnetic order in half, and typically differed by a factor of two in the rest."}, "notes": ["The values leave out spin–orbit coupling.", "The remaining notes are on the crystal's structure and ground state.", "r²SCAN+rVV10 can give a metal moments that are too large, or that the real one lacks, and can choose the wrong order."], "caution": "The crystal's structure or ground state is in some doubt; see the notes after the results.", "values": {"log_moment_slope_with_log_volume": 0.64, "hydrostatic_bulk_modulus_GPa": 61.0}, "structure": {"cell": {"a": 11.297}, "sites": [["Cu", "4a", 0, 0, 0], ["Ga", "4c", 0.25, 0.25, 0.25], ["Cr", "16e", 0.6287, 0.6287, 0.6287], ["Te", "16e", 0.3849, 0.3849, 0.3849], ["Te", "16e", 0.8681, 0.8681, 0.8681]], "relaxed_in": "r²SCAN+rVV10", "starting_structure": "a calculated one, made by putting other elements into a structure from the Materials Project or the Crystallography Open Database and relaxing it with the learned potential PET-OMat"}, "ground_state": {"method": "r²SCAN+rVV10", "program": "dft", "energy_above_hull_meV_per_atom": 0, "magnetic_order": "ferromagnetic", "kind_of_order_is_decided_in_this_method": false}, "notes_on_the_results": {"notes": ["With 2% less and more volume (steps of 0.02 in ln V), and the shape and atoms relaxed, in the same magnetic order, the pressure changes by +1.28 and −1.16 GPa, which is a bulk modulus of 61.0 GPa.", "The integral of the spin density's size, which is 1.11 μB per atom, changes by −1.27% when squeezed and by +1.28% when stretched, so d ln m/d ln V is 0.64. The net moment changes by −0.018 and +0.010 μB per formula unit.", "The remaining notes are on the crystal's structure and ground state.", "The magnetic order is undecided, since the lowest states are too close to rank with confidence.", "Spin–orbit coupling takes the ground state's density of states at the Fermi level from 0.08 to 0.11 per eV per atom."]}, "run_times": {"this_property": ["r²SCAN+rVV10 relaxation in a fixed cell, 3 runs (14 atoms, 7×7×7 k-mesh, spin-polarised): from 38 s (3 steps) to 53 s (4 steps) on 16 vCPUs (AMD EPYC), summing to 2.4 min."]}}